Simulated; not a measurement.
{"formula": "Hf2Co7", "space_group": "Fmmm", "property": "magnetic ground state among collinear orders", "method": {"name": "r²SCAN", "program": "dft", "known_error": "On metals of V to Ni other than oxides and halides in our tests, it told rightly whether a magnet has a net moment or is an antiferromagnet in 82 of 96, made strong magnets' net moments 14% too large on average, and gave moments to 13 of 22 that have no magnetic order. Its competing phases and elements may have used any of our builds. Put on one zero, their energies agreed within 0.13 meV per atom in nine of ten, but about one magnetic run in fifty ended in another state."}, "notes": ["The moments are spins alone, and a site's is that within a sphere whose radius is about 0.4 of its atom's shortest bond.", "A label such as Co1 counts that element's sites, in the structure's order.", "The values with spin–orbit coupling rest on a further run, with no atom moved and the spins started along c. All the others leave it out.", "Moments that are too large can reverse the polarisation's sign, as they do in iron.", "r²SCAN puts the magnetic metals Cr, Fe and Co too low in energy beside many of their compounds, so one that has been made can seem unstable, most of all where that element is among its competing phases.", "In our tests r²SCAN made most magnetic metals' net moments too large, a few by over half. A weak moment can be several times too large, and even a large one may not be real."], "caution": "Some of these results are doubtful; see the notes after them.", "structure": {"cell": {"a": 4.545, "b": 8.483, "c": 12.003}, "sites": [["Hf", "8i", 0, 0, 0.3632], ["Co", "4a", 0, 0, 0], ["Co", "8e", 0.25, 0.25, 0], ["Co", "16m", 0, 0.1667, 0.173]], "relaxed_in": "r²SCAN", "starting_structure": "a calculated one from the Materials Project"}, "values": {"magnetic_order": "ferromagnetic", "kind_of_order_is_decided_in_this_method": true, "net_moment_μB_per_formula_unit": 9.77, "magnetisation_T": 0.98, "site_moments_μB": {"Hf": -0.28, "Co1": 1.5, "Co2": 1.76, "Co3": 1.66}, "spin_polarisation_at_fermi_level_percent": -58, "with_spin_orbit": {"sizes_of_spin_moments_μB": {"Hf": 0.27, "Co": {"from": 1.52, "to": 1.77}}, "net_spin_moment_μB_per_formula_unit": 9.87}, "without_it_on_the_same_k_points": {"sizes_of_spin_moments_μB": {"Hf": 0.27, "Co": {"from": 1.52, "to": 1.78}}, "net_spin_moment_μB_per_formula_unit": 9.87}, "list_of_orders": [{"order": "parallel spins", "energy_meV_per_magnetic_atom": 0}, {"order": "spins opposed in none of the Co2–Co2 pairs at 2.27 Å, all of the Co3–Co3 pairs at 2.33 Å, none of the Co1–Co2 pairs at 2.41 Å and none of the Co2–Co3 pairs at 2.47 Å", "energy_meV_per_magnetic_atom": 67}, {"order": "spins opposed in none of the Co2–Co2 pairs at 2.27 Å, none of the Co3–Co3 pairs at 2.33 Å, none of the Co1–Co2 pairs at 2.41 Å and all of the Co2–Co3 pairs at 2.47 Å", "energy_meV_per_magnetic_atom": 96}, {"order": "spins opposed in all of the Co2–Co2 pairs at 2.27 Å, none of the Co3–Co3 pairs at 2.33 Å, half of the Co1–Co2 pairs at 2.41 Å and half of the Co2–Co3 pairs at 2.47 Å (0.8 to 1.5 μB on Co)", "energy_meV_per_magnetic_atom": 192}]}, "ground_state": {"method": "r²SCAN", "program": "dft", "energy_above_hull_meV_per_atom": 23}, "notes_on_the_results": {"notes": ["By their coarse meshes of k-points, the list's energies can be several meV off.", "The polarisation is averaged over about 0.1 eV, and is negative since it favours the minority spin.", "The crystal's relaxation began in space group C2/m with 9 atoms in the primitive cell, and ended within 0.03 Å of the higher symmetry of space group Fmmm.", "The opposed moments on Hf are too small to count in the order's name, and over 0.5 μB they would make it ferrimagnetic.", "This is the lowest state found from 15 collinear starts. The list's distances and energies, per Co, are from rougher runs with fewer k-points, on the structure relaxed from parallel spins. With the two compared states relaxed and with the full k-points, the best other state lies 59 meV per Co higher. The list leaves out further states, from +105 up."]}}